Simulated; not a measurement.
{"formula": "CrPaRuO6", "space_group": "P-31c", "property": "band gap", "method": {"name": "HSE06, without phonons or spin–orbit coupling", "program": "dft", "known_error": "In our tests on 44 magnetic insulators of 3d metals, HSE06 missed the measured gap, mostly an edge of absorption, by 0.7 eV on average, and was usually too wide."}, "notes": ["The least direct gap is taken within one spin.", "Spin–orbit coupling, which is left out, may narrow this gap, as it does those of UO₃'s forms by 0.4 to 1.0 eV (Wei et al., 2025).", "Without it, HSE06's gaps for four of those are 0.3 to 1.3 eV wider than the measured ones.", "HSE06's band edges were sought on its k-mesh, at points where the ground state's bands lie at or near their edges, and where its own levels pointed to a narrower gap. So a place that symmetry doesn't fix is usually taken from those bands, and is only rough.", "An atomic sphere holds only a third to three quarters of a 4d or 5d ion's spin.", "Coordinates of k are in the reciprocal axes of the conventional cell.", "The remaining notes are on the crystal's structure and ground state.", "Few compounds of Pa have been made, so a missing competing phase is likelier than usual.", "The magnetic orders were compared without spin–orbit coupling, which is strong on Ru, and can change which is lowest.", "r²SCAN+U can choose the wrong magnetic order, or give one to a crystal that really has none."], "caution": "Some of these results are doubtful; see the notes after them.", "values": {"band_gap_eV": 1.62, "gap_type": "indirect", "valence_top_at": "near k = (0.28, 0.28, 0.36)", "conduction_bottom_at": "near k = (0.23, 0.15, 0.42)", "least_direct_gap_eV": 1.68, "least_direct_gap_at": "near k = (0.23, 0.23, 0.33)", "band_gap_with_spin_orbit_eV": null, "sizes_of_the_largest_moments_within_atomic_spheres_μB": {"Cr": 2.39, "Ru": 1.17}}, "structure": {"cell": {"a": 5.266, "c": 8.619}, "sites": [["Cr", "2c", "1/3", "2/3", 0.25], ["Pa", "2d", "2/3", "1/3", 0.25], ["Ru", "2b", 0, 0, 0], ["O", "12i", 0.0273, 0.3371, 0.1251]], "relaxed_in": "r²SCAN+U (U = 1 eV on Cr)", "starting_structure": "a calculated one from the Alexandria database"}, "ground_state": {"method": "r²SCAN+U", "program": "dft", "energy_above_hull_meV_per_atom": 213, "band_gap_eV": 0.22, "band_gap_with_spin_orbit_eV": 0.22, "magnetic_order": "ferrimagnetic", "kind_of_order_is_decided_in_this_method": false}, "notes_on_the_results": {"notes": ["At their nearest, the two edges' k-points lie 0.22 Å⁻¹ apart.", "Both edges belong to the majority spin.", "HSE06 can hold up moments and open a false gap in a compound of a 4d or 5d metal that is really a metal, as many ruthenates and molybdates are.", "HSE06 with spin–orbit coupling isn't set up here for magnets. The change that the coupling makes in r²SCAN+U would leave a gap of 1.62 eV, but what it does to this partly filled shell there needn't hold in HSE06.", "The remaining notes are on the crystal's structure and ground state.", "The magnetic order is undecided, since the states that were compared may fill their orbitals differently.", "A distortion to a lower symmetry strains the crystal by up to 0.8% and shifts atoms by up to 0.02 Å, which is averaged out in the structure that is given."]}, "run_times": {"this_property": ["HSE06 single point with band energies, 2 runs (18 atoms, 32 k-points, spin-polarised): 6.5 min (bands at 7 k-points) and 17 min (bands at 9 k-points) on 16 vCPUs (Intel Xeon)."]}}